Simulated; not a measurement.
{"formula": "MnCo2CuN", "space_group": "P4/mmm", "property": "plasma frequency and Fermi velocity", "method": {"name": "r²SCAN", "program": "The DFT code and BoltzTraP2 26.3.1", "known_error": "In our tests on 28 metals, its plasma frequencies missed the measured ones by 13% in the median and were mostly too high, most of all in the magnets Fe and FeSn, at 1.7 and 2.6 times the measured."}, "notes": ["BoltzTraP2 interpolated the bands from 336 irreducible k-points. The sums over the Fermi surface are at 300 K, without spin–orbit coupling. The plasma frequency is Drude's, unscreened. All electrons are taken to have one mean free path λ, which isn't calculated. Correlations that make electrons heavier are left out.", "These are the figures of the magnetic order that is given, and can change much with that order.", "The remaining notes are on the crystal's structure and ground state.", "r²SCAN can give a metal moments that are too large, or that the real one lacks, and can choose the wrong order.", "r²SCAN puts the magnetic metals Cr, Fe and Co too low in energy beside many of their compounds, so this crystal's energy above the hull may be too high."], "values": {"plasma_frequency_eV": 4.11, "rms_fermi_velocity_1e5_m_per_s": 3.44, "resistivity_times_mean_free_path_1e-16_ohm_m2": 10.9, "lowest_plasma_frequency_eV": 3.05, "highest_plasma_frequency_eV": 5.65, "resistivity_times_mean_free_path_along_best_axis_1e-16_ohm_m2": 5.49, "resistivity_times_mean_free_path_along_worst_axis_1e-16_ohm_m2": 21.5, "spin_polarisation_of_current_percent": -5}, "structure": {"cell": {"a": 3.728, "c": 3.893}, "sites": [["Mn", "1a", 0, 0, 0], ["Co", "2e", 0, 0.5, 0.5], ["Cu", "1c", 0.5, 0.5, 0], ["N", "1b", 0, 0, 0.5]], "relaxed_in": "r²SCAN", "starting_structure": "a calculated one from the Alexandria database"}, "ground_state": {"method": "r²SCAN", "program": "dft", "energy_above_hull_meV_per_atom": 136, "magnetic_order": "ferromagnetic"}, "notes_on_the_results": {"notes": ["The plasma frequency is 3.05 eV in the ab plane and 5.65 along c, with a root mean square of 4.11.", "The resistivity times λ is 21.5 × 10⁻¹⁶ Ω m² in the ab plane and 5.49 along c, with a harmonic mean of 10.9.", "The mean plasma frequency is 2.83 eV for the majority spin and 2.98 eV for the minority spin, which add in squares. In these sums the two spins have 0.13 and 0.46 states per eV and atom, with root-mean-square velocities of 4.97 and 2.83 × 10⁵ m/s. With one relaxation time, the current's spin polarisation is 5%, in favour of the minority spin."]}, "run_times": {"this_property": ["r²SCAN single point with band energies (5 atoms, 1,568 k-points, bands at 135 k-points, spin-polarised): 13 s on 4 vCPUs (AMD EPYC).", "r²SCAN single point with band energies, 2 runs (5 atoms, 1,568 k-points, spin-polarised): 6 s (bands at 336 k-points) and 15 s (bands at 320 k-points) on 16 vCPUs (AMD EPYC).", "BoltzTraP2, band interpolation and Boltzmann transport, 2 runs (5 atoms, 7 bands): 9 s (135 irreducible k-points) and 10 s (336 irreducible k-points) on 4 vCPUs (AMD EPYC).", "Together these used 7.7 vCPU-minutes."]}}